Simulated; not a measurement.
{"formula": "CdSc2S4", "space_group": "Fd-3m", "property": "band gap", "method": {"name": "HSE06, without phonons or spin–orbit coupling, but for the values that name the coupling", "program": "dft", "known_error": "In our tests on 150 semiconductors to which it gave 1 to 4 eV, HSE06 missed the measured gap by 0.3 eV on average, and was up to about 1 eV too narrow in ionic ones."}, "values": {"band_gap_eV": 1.97, "gap_type": "direct", "valence_top_at": "Γ", "conduction_bottom_at": "Γ", "least_direct_gap_eV": 1.97, "band_gap_with_spin_orbit_eV": 1.94}, "measured": ["Measured: band gap 2.3 eV (spinel).", "Measured: optical gap 2.3 eV (spinel, optical absorption)."], "structure": {"origin_choice": 2, "cell": {"a": 10.774}, "sites": [["Cd", "8a", 0.125, 0.125, 0.125], ["Sc", "16d", 0.5, 0.5, 0.5], ["S", "32e", 0.2603, 0.2603, 0.2603]], "relaxed_in": "r²SCAN", "starting_structure": "a calculated one from the Materials Project"}, "ground_state": {"method": "r²SCAN", "program": "dft", "energy_above_hull_meV_per_atom": 0, "band_gap_eV": 1.36, "magnetic_order": "none"}, "notes_on_the_results": {"notes": ["The gap with spin–orbit coupling is HSE06's, less the 0.03 eV that the coupling takes from the gap in r²SCAN on this structure."]}, "run_times": {"this_property": ["HSE06 single point (14 atoms, 4×4×4 k-mesh): 18 s on 16 vCPUs (AMD EPYC).", "r²SCAN+SOC single point with band energies (14 atoms, 3×3×3 k-mesh, with a search for the band edges over many further k-points): 7 s on 16 vCPUs (AMD EPYC).", "Together these used 6.7 vCPU-minutes.", "Of these, the runs added for a study of the band edges with spin–orbit coupling (methods run: r²SCAN+SOC) used 1.9 vCPU-minutes.", "A calculation may also rest on runs that weren't added for it."]}}